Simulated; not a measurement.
{"formula": "NbN", "space_group": "P-6m2", "property": "dilute substitutional solute", "of": {"solute": "Te"}, "method": {"name": "r²SCAN supercell, relaxed in a fixed cell and corrected for its strain", "program": "dft", "known_error": "In pure non-magnetic metals, plain r²SCAN missed 22 measured heats of solution by 0.13 eV on average and up to 0.5, 32 changes of volume by 0.6 Å³ and up to 3.8, with transition metals' the worst, and 18 bindings with a vacancy by 0.07 eV and up to 0.2, and all three heats at saturation were 0.3 to 0.7 eV too high; no compound was checked."}, "notes": ["One atom of Te took the place of one of Nb or N in a supercell of 64 atoms that repeats every 9.7 Å, and the atoms were relaxed in the fixed cell. Each of two unlike sites was calculated.", "No site between the atoms was calculated. Each relaxation kept its starting symmetry, so a lower form with less would have been missed. Zero-point motion and the entropy of vibrations are left out.", "The remaining notes are on the crystal's structure and ground state.", "A real form can lie above another if it is made at high pressure or temperature. DFT can also misrank two forms, as r²SCAN puts rutile above anatase, and hcp Co above bcc."], "values": {"replaces": "Nb", "heat_of_solution_from_its_element_eV": 5.24, "chemical_potential_of_the_replaced_atom_for_that_heat_from_its_element_eV": -1.63, "heat_of_solution_at_saturation_eV": 5.31, "change_of_volume_Å3_per_solute_atom": 6.1}, "structure": {"cell": {"a": 2.953, "c": 2.877}, "sites": [["Nb", "1a", 0, 0, 0], ["N", "1d", "1/3", "2/3", 0.5]], "relaxed_in": "r²SCAN", "starting_structure": "a calculated one from the Materials Project"}, "ground_state": {"method": "r²SCAN", "program": "dft", "energy_above_hull_meV_per_atom": 6, "magnetic_order": "none"}, "notes_on_the_results": {"notes": ["Its heat of solution on Nb is 5.24 eV, counted from trigonal Te (space group P3_121). That is for the growth of the host that favours the solute most, with a chemical potential, counted from the element at 0 K, of −1.63 eV for Nb, in equilibrium with N₂ gas at 1000 K and 1 bar. It would be 7.26 eV on N, in the growth that favours each. So those differences aren't site preferences. In a growth in which the host is poorest in Nb, the Te prefers the site of Nb to that of N by 3.16 eV. In a growth in which the host is poorest in N, the Te prefers the site of Nb to that of N by 0.88 eV. At saturation the heat on Nb is 5.31 eV, with chemical potentials, counted from the elements at 0 K, of −0.06 eV for Te and −1.63 eV for Nb, in equilibrium with N₂ gas at 1000 K and 1 bar and solid NbTe₄ from the Materials Project. The higher that is, the less dissolves.", "Relaxing moves the nearest atoms: 6 N by 0.17 Å outwards on average. By the cell's stress and the host's bulk modulus, each atom of Te would swell the crystal by 6.1 Å³, or 56% of a mean atom's volume. For the fixed cell's strain, 0.04 eV has been taken off its energy there. No moment was put on the solute.", "The remaining notes are on the crystal's structure and ground state.", "The crystal lies 6 meV per atom above another structure of this formula, one built by analogy with a form of TaN, in space group P-62m."]}, "run_times": {"this_property": ["Choice of a supercell: 4 s on 16 vCPUs (AMD EPYC).", "r²SCAN single point, 5 runs: from 8 s (2 atoms, 6,912 k-points) to 29 min (64 atoms, 6×6×6 k-mesh) on 4 vCPUs, summing to 33 min.", "r²SCAN single point, 2 runs (64 atoms): 73 s (3×3×3 k-mesh, spin-polarised) and 2.2 min (6×6×6 k-mesh) on 16 vCPUs (AMD EPYC).", "r²SCAN relaxation in a fixed cell, 3 runs (64 atoms, 3×3×3 k-mesh): from 36 s (6 steps) to 52 s (4 steps) on 16 vCPUs (AMD EPYC), summing to 2.3 min.", "r²SCAN relaxation in a fixed cell (64 atoms, 3×3×3 k-mesh, 4 steps): 5.5 min on 4 vCPUs (AMD EPYC 7R32).", "Together these used 4.1 vCPU-hours.", "Its runs, timed or not, include those on the perfect crystal, but not any shared ones behind its elements' energies and its competing phases."]}}